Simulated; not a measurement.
{"formula": "Li2PbGeS4", "space_group": "I-42m", "property": "spin–orbit splittings at the band edges", "method": {"name": "r²SCAN with spin–orbit coupling", "program": "dft", "known_error": "In our tests on 11 semiconductors with no atom heavier than tellurium, r²SCAN's split-off energies were typically 5% under the measured ones (in Carrier and Wei, arXiv:cond-mat/0403409), while its gaps are usually too narrow, and its spin splittings have had only one test against measurement (Sakano et al., arXiv:1205.3005)."}, "notes": ["The bands, and so the gap, were made self-consistent with spin–orbit coupling, with no atom moved.", "Coordinates of k are in the reciprocal axes of the conventional cell.", "The remaining notes are on the crystal's structure and ground state.", "The gap in r²SCAN is typically 20 to 30% too narrow, by our tests.", "With spin–orbit coupling a gap in r²SCAN is usually too narrow, so it needn't be nearer the real one than the gap without."], "values": {"r²SCAN_gap_without_the_coupling_eV": 2.64, "r²SCAN_gap_with_the_coupling_eV": 1.74, "valence_top_at": "zone-boundary point k = (0.5, 0, 0.5)", "conduction_bottom_at": "near k = (0.75, 0, 0)", "valence_spin_splitting_meV": 0, "valence_spin_splitting_coefficient_α_eV_Å": "under 0.05", "conduction_spin_splitting_meV": 1400}, "measured": ["Measured: band gap 2.41 eV.", "Measured: band gap 2.41 eV (tetragonal)."], "structure": {"cell": {"a": 6.523, "c": 7.872}, "sites": [["Li", "4d", 0, 0.5, 0.25], ["Pb", "2a", 0, 0, 0], ["Ge", "2b", 0, 0, 0.5], ["S", "8i", 0.197, 0.197, 0.3388]], "relaxed_in": "r²SCAN", "starting_structure": "a measured one from the Crystallography Open Database"}, "ground_state": {"method": "r²SCAN", "program": "dft", "energy_above_hull_meV_per_atom": 0, "magnetic_order": "none"}, "notes_on_the_results": {"notes": ["Without the coupling, neither edge is a threefold level that lies clear of the other bands, so no split-off energy is given.", "Spins at the valence edge: the band's two branches lie within 1 meV of each other. Near the zone-boundary point k = (0.5, 0, 0.5) they have no splitting that is linear in k, or one with a coefficient under 0.05 eV Å. The fit gives about 0.017, which is too small to be resolved here.", "Spins at the conduction edge: the next level's spin isn't opposed to the edge's. The edge and the nearest level with an opposed spin lie 1.38 eV apart. The edge is a valley away from the k-points at which time reversal makes them meet, so it has no linear coefficient."]}, "run_times": {"this_property": ["r²SCAN+SOC single point with band energies (8 atoms, 75 k-points, with a search for the band edges over many further k-points): 15 s on 16 vCPUs (AMD EPYC)."]}}